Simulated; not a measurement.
{"molecule": "W(CO)4(OH2)", "what": "The cross section and rate for the ionisation of aquatetracarbonyltungsten by electrons, with its polarisability, in the gas", "formula": "C4H2O5W", "ligands": {"CO": "carbonyl", "OH2": "aqua"}, "about": "Each species is calculated as one molecule in vacuum, in its lowest form found. Molecules are chosen to fill series, and some have never been made.", "series": ["The ions of M(CO)4(OH2), in the gas", "The ions of W(CO)4L (L neutral), in the gas"], "method": {"structure": "The lowest form found of the neutral, a singlet, from starts that the learned potential OrbMol-v2 proposed. It was relaxed in ωB97X-D3(BJ), in PySCF.", "cross_section": "The binary-encounter-Bethe (BEB) model of Kim and Rudd (Phys. Rev. A 50, 3954), a formula with no fitted constant, on the binding and kinetic energies of Hartree–Fock orbitals from PySCF 2.15.1. Those are in def2-TZVP. The level with the largest share (100%) of the orbital that ωB97X-D3(BJ)'s ion lacks is moved to ωB97M-V's vertical ionisation energy, as is any that lies above that, and the others keep Hartree–Fock's energies, which are often too deep. The rates depend strongly on those levels, so they're rougher than the peak. It's the total over all the ions that a collision gives, but leaves out excitation followed by autoionisation. Orbitals of like energies are listed together. Atoms beyond Ne have that basis uncontracted, and SBKJC core potentials, after Huo and Kim (Chem. Phys. Lett. 319, 576). Ionisation from those cores is left out.", "on_G₀W₀'s_levels": "The same sum, on ωB97X-D3(BJ)'s orbitals in that basis, with their binding energies from PySCF's G₀W₀ (density-fitted, by analytic continuation), and with no level moved. Each estimates a band of the photoelectron spectrum, without spin–orbit coupling, though beyond about 20 eV a real band often breaks up into satellites. Levels that DFT puts deeper than 40 eV only keep DFT's energies, and are marked so. A level's make-up is Löwdin's, in the free atoms' orbitals.", "dipole_and_polarisability": "ωB97M-V without its VV10 term, in PySCF, with all electrons in x2c-TZVPPall and diffuse functions. The polarisability is the electronic part alone, from the dipole in small static fields."}, "checks_against_measurements": ["On 1 measured peak cross section of a transition metal's compound, BEB on Hartree–Fock's levels is off by 0.30 Å² (2.0%), but that is too few to judge. BEB on G₀W₀'s levels is off by 9.7%.", "The rates, and the cross sections away from the peak, aren't checked.", "On 23 measured first photoelectron bands of transition metals' compounds (mostly closed shells), G₀W₀ is off by a mean of 0.25 eV (2.6%) and at most 0.7 eV, which passes the limit of 5% that was set beforehand. Their deeper levels aren't checked.", "On 16 measured polarisabilities (of hydrides, halides, three metallocenes and OsO4), ωB97M-V is off by a mean of 0.31 Å³ (3.6%), which passes the limit of 6% that was set beforehand, as do its trends. It had no case like this one, so this counts as unchecked."], "vertical_ionisation_energy_eV": {"ωB97M-V": 7.35, "PBE0-D3(BJ)": 7.61, "r²SCAN-D4": 7.68, "B2GP-PLYP-D3(BJ)": 7.71}, "Hartree–Fock_orbitals_[binding_eV,kinetic_eV,electrons]": [[7.7, 40.0, 2, "moved to the ionisation energy"], [8.0, 40.4, 2], [8.2, 41.4, 2], [15.5, 54.2, 4], [16.1, 53.0, 4], [16.4, 50.9, 6], [17.2, 50.6, 8], [17.4, 60.6, 2], [18.4, 51.8, 2], [20.1, 60.1, 2], [20.5, 67.8, 2], [21.0, 64.2, 2], [21.4, 70.0, 2], [22.1, 57.4, 2], [23.1, 49.6, 2], [39.6, 75.2, 6], [40.6, 77.3, 4], [52.5, 48.8, 6], [92.4, 36.3, 2], [308.9, 436.2, 8], [561.4, 794.4, 10]], "BEB_cross_section_Å²": {"8 eV": 0.155, "10 eV": 1.36, "12 eV": 2.51, "15 eV": 3.89, "20 eV": 6.73, "30 eV": 12.2, "50 eV": 17.1, "70 eV": 18.6, "100 eV": 18.7, "200 eV": 15.6, "500 eV": 9.59, "1000 eV": 5.93}, "its_peak": {"eV": 84, "Å²": 18.9}, "BEB_rate_coefficient_for_Maxwellian_electrons_m³_per_s": {"kT = 2 eV": {"value": 1.3e-15, "with_the_methods'_highest_and_lowest_ionisation_energies": [1.2e-15, 1.3e-15]}, "kT = 3 eV": {"value": 6.8e-15, "with_the_methods'_highest_and_lowest_ionisation_energies": [6.3e-15, 6.8e-15]}, "kT = 5 eV": {"value": 3.1e-14, "with_the_methods'_highest_and_lowest_ionisation_energies": [3e-14, 3.1e-14]}, "kT = 10 eV": {"value": 1.3e-13, "with_the_methods'_highest_and_lowest_ionisation_energies": [1.3e-13, 1.3e-13]}}, "on_G₀W₀'s_levels": {"G₀W₀_levels_[binding_eV,kinetic_eV,electrons,make-up]": [[7.3, 43.7, 2, "54% W 5d, 26% O 2p"], [7.5, 43.7, 2, "62% W 5d, 24% O 2p"], [7.7, 44.4, 2, "62% W 5d, 25% O 2p"], [13.3, 54.3, 2, "36% O 2p, 33% C 2s"], [13.7, 56.1, 2, "51% O 2p, 20% C 2p"], [14.2, 54.3, 6, "55% O 2p, 25% C 2p"], [14.5, 51.1, 4, "57% O 2p, 34% C 2p"], [15.3, 51.4, 8, "62% O 2p, 32% C 2p"], [15.6, 57.7, 4, "66% O 2p"], [17.6, 65.6, 4, "56% O 2p"], [18.2, 62.5, 2, "56% O 2p"], [18.2, 70.3, 2, "56% O 2p, 20% O 2s"], [18.8, 53.3, 2, "29% O 2p, 27% C 2s"], [21.8, 50.6, 2, "71% O 2p, 26% H 1s"], [33.0, 77.8, 4, "57% O 2s"], [34.0, 78.4, 4, "58% O 2s"], [35.1, 72.9, 2, "70% O 2s, 23% H 1s"], [47.4, 49.1, 6, "96% W 5p", "DFT's"], [82.9, 37.0, 2, "94% W 5s", "DFT's"], [282.2, 435.4, 8, "99% C 1s", "DFT's"], [524.7, 793.7, 10, "100% O 1s", "DFT's"]], "BEB_cross_section_Å²": {"8 eV": 0.295, "10 eV": 1.58, "12 eV": 2.74, "15 eV": 4.39, "20 eV": 8.61, "30 eV": 15.0, "50 eV": 20.4, "70 eV": 22.0, "100 eV": 21.8, "200 eV": 18.0, "500 eV": 11.0, "1000 eV": 6.76}, "its_peak": {"eV": 81, "Å²": 22.1}, "BEB_rate_coefficient_for_Maxwellian_electrons_m³_per_s": {"kT = 2 eV": 1.6e-15, "kT = 3 eV": 8.1e-15, "kT = 5 eV": 3.7e-14, "kT = 10 eV": 1.6e-13}, "agreement": "Its first level, at 7.33 eV, is 1% below ωB97M-V's vertical ionisation energy without its spin–orbit shift. Its peak is 17% above that on Hartree–Fock's levels, and its rate at kT = 3 eV is 18% above theirs."}, "in_ωB97M-V": {"dipole_moment_D": 8.86, "mean_polarisability_Å³": 18.0}, "atoms_in_ωB97X-D3(BJ)_Å": "W 0.000 0.000 0.000; C 0.271 1.598 -1.238; O 0.484 2.554 -1.831; C -0.110 -1.406 1.474; O -0.109 -2.108 2.378; C -0.504 1.293 1.363; O -0.841 2.055 2.161; C 1.820 0.312 0.601; O 2.914 0.471 0.932; O -0.951 -1.293 -1.567; H -1.216 -2.209 -1.447; H -1.073 -1.049 -2.489", "run_times": ["ωB97X-D3(BJ) relaxations of a neutral species, with its vibrations, and its single points in four functionals and with spin–orbit coupling, and its ions at that structure, its Hartree–Fock orbitals and its dipole in small fields, in PySCF (12 atoms): 2,085 s on 8 vCPUs (AMD EPYC).", "ωB97X-D3(BJ) single points of a neutral and its cation, with the neutral's Hartree–Fock orbitals and G0W0 levels, in PySCF (12 atoms): 159 s on 8 vCPUs (AMD EPYC)."]}